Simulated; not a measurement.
{"formula": "C5H6O4S3", "space_group": "C2/c", "property": "band gap", "method": {"name": "HSE06, without phonons or spin–orbit coupling, but for the values that name the coupling", "program": "dft", "known_error": ""}, "notes": ["HSE06's band edges were sought on its k-mesh, at points where the ground state's bands lie at or near their edges, and where its own levels pointed to a narrower gap. So a place that symmetry doesn't fix is usually taken from those bands, and is only rough.", "Coordinates of k are in the reciprocal axes of the conventional cell."], "structure": {"cell": {"a": 18.458, "b": 5.921, "c": 7.39, "beta": 92.58}, "sites": [["C", "4e", 0, 0.1848, 0.25], ["C", "8f", 0.1355, 0.2205, 0.119], ["C", "8f", 0.1697, 0.3496, 0.2772], ["H", "8f", 0.1105, 0.3352, 0.0188], ["H", "8f", 0.1778, 0.1236, 0.0546], ["H", "8f", 0.1919, 0.406, 0.6109], ["O", "8f", 0.1715, 0.2764, 0.4323], ["O", "8f", 0.2014, 0.4589, 0.7404], ["S", "4e", 0, 0.4619, 0.25], ["S", "8f", 0.0708, 0.0136, 0.1831]], "relaxed_in": "r²SCAN+rVV10", "starting_structure": "a measured one from the Crystallography Open Database"}, "values": {"band_gap_eV": 3.23, "gap_type": "indirect", "valence_top_at": "Γ", "conduction_bottom_at": "zone-boundary point k = (1, 0, −0.5)", "least_direct_gap_eV": 3.37, "least_direct_gap_at": "near k = (1, 0.06, 0)", "band_gap_with_spin_orbit_eV": 3.23}, "ground_state": {"method": "r²SCAN+rVV10", "program": "dft", "energy_above_hull_meV_per_atom": 157, "band_gap_eV": 2.54, "magnetic_order": "none"}, "notes_on_the_results": {"notes": ["Spin–orbit coupling doesn't change the gap in r²SCAN on this structure, and so is taken not to change HSE06's.", "The remaining notes are on the crystal's structure and ground state.", "Its volume ends 5% smaller than in the measured structure from which it began. The calculation leaves out thermal and zero-point expansion."]}, "run_times": {"this_property": ["HSE06 single point with band energies (36 atoms, 30 k-points, bands at 6 k-points): 23 s on 16 vCPUs (AMD EPYC).", "r²SCAN single point (36 atoms, 24 k-points): 21 s on 4 vCPUs (Intel Xeon).", "r²SCAN single point (36 atoms, 120 k-points): 7 s on 16 vCPUs (AMD EPYC).", "r²SCAN single point with band energies, 3 runs (36 atoms, 24 k-points): from 6 s (bands at 27 k-points) to 16 s (bands at 63 k-points) on 16 vCPUs (AMD EPYC), summing to 29 s.", "r²SCAN+SOC single point with band energies (36 atoms, 24 k-points, with a search for the band edges over many further k-points): 14 s on 16 vCPUs (AMD EPYC).", "Together these used 21 vCPU-minutes.", "Of these, the runs added for a study of the band edges with spin–orbit coupling (methods run: r²SCAN, r²SCAN+SOC) used 15 vCPU-minutes.", "A calculation may also rest on runs that weren't added for it."]}}